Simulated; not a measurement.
{"formula": "Mn3Cm2Sb3O14", "space_group": "C2/m", "property": "Bader charges", "method": {"name": "r²SCAN+U (U = 1.7 eV on Mn), with Bader's analysis of the density", "program": "our DFT code", "known_error": "In our tests on over 100 crystals, our DFT code's and VASP's mean charges of an element differed by 0.01 e in the median, and by about 0.3 e at most, in perchlorates, where our DFT code's match a calculation with all the electrons."}, "notes": ["Sites are numbered by element in the order of the structure's list, and are given only where an element's atoms differ by 0.05 e or more.", "A Bader charge is not an oxidation state: in a salt it's usually smaller, and in an alloy it also counts how the atoms share the space.", "Our own script averages the atoms' charges, and gives any maximum of the density on a bond between two like atoms of a non-metal or metalloid to those atoms.", "The values leave out spin–orbit coupling.", "The remaining notes are on the crystal's structure and ground state.", "Nearly all the compounds of Cm from which the hull is built are copies of like elements' compounds, so a missing competing phase is likelier than usual.", "In our tests on oxides, the gap in r²SCAN with a U missed measured ones by 0.5 eV on average, and was about as often too wide as too narrow.", "With spin–orbit coupling a gap in r²SCAN+U is usually too narrow, so it needn't be nearer the real one than the gap without.", "r²SCAN+U can choose the wrong magnetic order, or give one to a crystal that really has none."], "structure": {"cell": {"a": 12.318, "b": 7.343, "c": 7.279, "beta": 124.25}, "sites": [["Mn", "2a", 0, 0, 0], ["Mn", "2b", 0, 0.5, 0], ["Mn", "2c", 0, 0, 0.5], ["Cm", "4f", 0.25, 0.25, 0.5], ["Sb", "2d", 0, 0.5, 0.5], ["Sb", "4e", 0.25, 0.25, 0], ["O", "4i", 0.1078, 0, 0.3598], ["O", "4i", 0.1759, 0, 0.9414], ["O", "4i", 0.4113, 0, 0.6481], ["O", "8j", 0.1221, 0.295, 0.6774], ["O", "8j", 0.1279, 0.3054, 0.0837]], "relaxed_in": "r²SCAN+U (U = 1.7 eV on Mn)", "starting_structure": "a guess, made by putting other elements into another crystal's structure, with its cell estimated from like compounds, by learned potentials and a fit to DFT's volumes"}, "values": {"mean_charges_e": {"Mn": 1.67, "Cm": 2.16, "Sb": 3.1, "O": -1.33}, "charges_of_unlike_sites_e": {"Mn1": 1.56, "Mn2": 1.89, "Mn3": 1.54, "O1": -1.39, "O2": -1.34, "O3": -1.32, "O4": -1.34, "O5": -1.29}, "mean_basin_volumes_Å3": {"Mn": 10.1, "Cm": 16.7, "Sb": 8.8, "O": 13.0}}, "ground_state": {"method": "r²SCAN+U", "program": "our DFT code", "energy_above_hull_meV_per_atom": 13, "magnetic_order": "ferrimagnetic"}, "run_times": {"this_property": ["Our DFT code, r²SCAN+U single point with Bader charges (22 atoms, 144 k-points, spin-polarised): 59 s on 16 vCPUs (Intel Xeon)."]}}